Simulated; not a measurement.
{"formula": "AgBr", "space_group": "Fm-3m", "property": "shifts of the vibrations at Γ with pressure", "method": {"name": "harmonic modes at Γ, from force constants by perturbation theory in r²SCAN, in cells with 2% less and more volume, with the shape and atoms relaxed", "program": "The DFT code, with our own scripts for the modes and their slopes", "known_error": "In our tests on 14 insulators without moments, half of 62 measured slopes, all under 10 cm⁻¹ per GPa, were met within 0.4, and nine in ten within 1.1."}, "notes": ["A Grüneisen parameter is −d ln ν/d ln V, and a slope is that times the frequency over the bulk modulus, both at zero pressure and 0 K.", "In our tests, two codes' Grüneisen parameters differed by up to 0.15 for lines above 170 cm⁻¹, and mostly by up to 0.4 for those from 90 to 150, and none under 90 was compared. For a line near 90 cm⁻¹ that pressure softens fast, they were −5.9 and −4.4.", "Polar modes are taken at their transverse frequencies.", "The remaining notes are on the crystal's structure and ground state.", "r²SCAN puts Cu's and Ag's filled d levels too high, so such a compound's gap is typically 1 to 2 eV too narrow, and can close."], "structure": {"cell": {"a": 5.786}, "sites": [["Ag", "4a", 0, 0, 0], ["Br", "4b", 0.5, 0.5, 0.5]], "relaxed_in": "r²SCAN", "starting_structure": "a measured one from the Crystallography Open Database"}, "values": {"highest_mode_slope_cm-1_per_GPa": 7.4, "highest_mode_gruneisen_parameter": 4.1, "least_gruneisen_parameter_of_modes_from_50_cm-1": 4.1, "modes": [{"frequency_cm-1": 82, "symmetry": "T1u", "allowed_in": "infrared", "gruneisen_parameter": 4.1, "slope_cm-1_per_GPa": 7.4, "kinetic_energy_and_motion": "Br 57%, Ag 43%"}], "bulk_modulus_GPa": 45}, "measured": ["The measured highest zone-centre phonon that isn't an LO mode is 85 cm⁻¹, at 25 K, from reflection spectra, on a bulk crystal (Strimer and co-authors).", "A measured frequency includes anharmonicity, which a harmonic one leaves out, and a mode that the measurement doesn't see can lie higher.", "Measured: bulk modulus 40.8 GPa (single crystal, 298 K, from single-crystal elastic constants).", "Measured: bulk modulus 40.5 GPa.", "Measured: bulk modulus 40.6 GPa (rock salt, 298 K, adiabatic, ultrasonic pulse)."], "ground_state": {"method": "r²SCAN", "program": "dft", "energy_above_hull_meV_per_atom": 0, "magnetic_order": "none"}, "notes_on_the_results": {"notes": ["A separate calculation of its harmonic spectrum, by frozen waves, found no imaginary mode at its own wavevectors."]}, "run_times": {"this_property": ["r²SCAN relaxation in a fixed cell, 3 runs (2 atoms, 9×9×9 k-mesh, 1 step): 4 to 5 s each on 4 vCPUs (AMD EPYC), summing to 14 s.", "r²SCAN DFPT Γ-point phonons with their ground state, 3 runs (2 atoms, 6×6×6 k-mesh): 6 to 7 s each on 4 vCPUs (Intel Xeon), summing to 19 s.", "Together these used 2.2 vCPU-minutes."]}}